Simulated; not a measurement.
{"formula": "AgCu2Se3", "space_group": "Cc", "property": "orbital make-up of the electronic states", "method": {"name": "r²SCAN, with Löwdin's projections of the states", "program": "our DFT code", "known_error": "In our tests on 61 crystals, our DFT code and VASP agreed within 0.05 eV on a centre and 1 point on a share nine times in ten, but another choice of orbitals often changes a share by 10 to 60% of itself, and typically moves a centre by 0.1 eV, or by 0.3 for an early metal's d and 0.7 for a metal's p."}, "notes": ["Our DFT code projects the states on free atoms' orbitals, made orthogonal by Löwdin's method, and our own script averages over energy, so counts and shares are approximate.", "A shell's centre is the mean energy of the middle 80% of its filled states, over all its element's atoms, and its marks are the means around their 10% and 90% points. Its count includes its share of the bonds, so a formally empty shell has one too.", "Energies are from the Fermi level, and states are counted down to −12 eV, or −17 for Se 4p. A shell may have gaps between its marks, so its centre is a mean and needn't be a level. Weight in a distant band can pull a mark far out, and the centre too.", "Densities of states are of both spins, and are converged to about 5%, except beside narrow peaks and in dips. Those at the Fermi level are averaged over about 0.1 eV, so beside a steep edge they take in its tail.", "The rest of the states lies in shells that aren't named, such as most elements' outer s, or in no orbital, as between the atoms. Most metals' empty p shells aren't projected on, so their neighbours' counts and shares take in part of that weight.", "These states are calculated without spin–orbit coupling, which would split Se 4p."], "values": {"filled_shells": {"Ag 4d": {"electrons_per_atom": 9.7, "centre_eV": -3.94, "lower_mark_eV": -4.9, "upper_mark_eV": -2.1}, "Cu 3d": {"electrons_per_atom": 9.5, "centre_eV": -2.73, "lower_mark_eV": -4.1, "upper_mark_eV": -1.2}, "Se 4p": {"electrons_per_atom": 4.7, "centre_eV": -3.01, "lower_mark_eV": -5.1, "upper_mark_eV": -0.5}}, "states_at_the_fermi_level_per_eV_per_atom": 0.82, "mean_states_per_eV_per_atom_in_ranges_from_the_fermi_level": {"−1.5 to 0 eV": 0.91, "−0.3 to 0 eV": 0.78, "0 to 0.3 eV": 0.74, "0 to 1.5 eV": 0.33}, "shares_at_the_fermi_level_percent": {"Se 4p": 65, "Cu 3d": 24, "Ag 4d": 6, "the rest": 4}, "states_at_the_fermi_level_per_eV_per_atom_of_its_element": {"Ag 4d": 0.31, "Cu 3d": 0.58, "Se 4p": 1.07}}, "structure": {"cell": {"a": 6.844, "b": 12.017, "c": 6.747, "beta": 109.38}, "sites": [["Ag", "4a", 0, 0.0822, 0], ["Cu", "4a", 0.0048, 0.2525, 0.524], ["Cu", "4a", 0.0058, 0.4176, 0.0203], ["Se", "4a", 0.0998, 0.4173, 0.3883], ["Se", "4a", 0.1419, 0.2646, 0.8909], ["Se", "4a", 0.1448, 0.1001, 0.4042]], "relaxed_in": "r²SCAN", "starting_structure": "a calculated one from the Alexandria database"}, "ground_state": {"method": "r²SCAN", "program": "our DFT code", "energy_above_hull_meV_per_atom": 65, "magnetic_order": "none"}, "notes_on_the_results": {"notes": ["Within 1.5 eV of the Fermi level the density of states, per eV and atom and averaged over about 0.1 eV, is highest (1.06) at −1.25 eV. Within 1.5 eV of the Fermi level it is lowest (0.000) at the upper end of that range."]}, "run_times": {"this_property": ["Our DFT code, r²SCAN single point with density of states (12 atoms, 6×6×6 k-mesh, 1,584-point k-mesh for the density of states): 93 s on 16 vCPUs (AMD EPYC)."]}}